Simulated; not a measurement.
{"formula": "CuTi2O5", "space_group": "C2/c", "property": "a calculation that gave no result", "of": {"calculation": "magnetocrystalline anisotropy", "settings": {"functional": "r2SCAN", "self-consistent": false}}, "method": {"name": "magnetocrystalline anisotropy, for the crystal as relaxed in r²SCAN+U (U = 3 eV on Cu and 1.4 eV on Ti)", "program": "dft"}, "notes": ["The remaining notes are on the crystal's structure and ground state.", "In our tests on ten oxides and oxychlorides of divalent Cu, the gap in r²SCAN with a U missed measured ones by 0.4 eV on average, and was from 1.0 too narrow to 0.4 too wide.", "r²SCAN+U can choose the wrong magnetic order, or give one to a crystal that really has none."], "structure": {"cell": {"a": 10.345, "b": 5.025, "c": 6.914, "beta": 109.07}, "sites": [["Cu", "4a", 0, 0, 0], ["Ti", "8f", 0.1347, 0.4811, 0.2233], ["O", "4e", 0, 0.1966, 0.25], ["O", "8f", 0.0812, 0.3503, 0.9425], ["O", "8f", 0.2058, 0.1915, 0.6676]], "relaxed_in": "r²SCAN+U (U = 3 eV on Cu and 1.4 eV on Ti)", "starting_structure": "a calculated one from the Open Quantum Materials Database"}, "ground_state": {"method": "r²SCAN+U", "program": "dft", "energy_above_hull_meV_per_atom": 57, "magnetic_order": "antiferromagnetic"}, "notes_on_the_results": {"notes": ["The anisotropy is not settled, since second variation couldn't be solved, and self-consistent runs alone aren't made for an order of so low a symmetry. The finest k-mesh has 75 points, with a smearing of 0.05 eV."]}, "run_times": {"this_calculation": ["r²SCAN single point with force-theorem magnetic anisotropy, stopped by an error (16 atoms, 75 k-points, spin-polarised): 27 s on 16 vCPUs (AMD EPYC).", "r²SCAN single point (16 atoms, 75 k-points, spin-polarised): 17 s on 16 vCPUs (AMD EPYC).", "pymatgen, Ewald sums of magnetic dipoles: 1 s on 4 vCPUs (AMD EPYC).", "Together these used 12 vCPU-minutes."]}}